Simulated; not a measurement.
{"formula": "K5Na(S2O6)2Cl2", "space_group": "P4/mnc", "property": "point defect", "of": {"defect": "O vacancy", "site_is_one_of": [["O", "8h", 0.2299, 0.5451, 0], ["O", "16i", 0.0926, 0.3355, 0.1058]]}, "method": {"name": "r²SCAN supercell at one k-point, searched from several starting structures in PBEsol, corrected for its size, and set against HSE06's band edges", "program": "VASP 6.6.1, with our DFT code for the band edges and the permittivity, and pydefect 0.10.1 for the correction", "known_error": "Seven anion vacancies' levels were 0.6 eV from measured ones on average; formation energies were 0.5 eV off for Schottky and Frenkel pairs, nearly all in halides, and a like calculation of neutral oxygen vacancies was 0.8 eV off."}, "notes": ["Charges from +4 to −2 were calculated, in a supercell of 96 atoms whose images lie 12.0 Å apart. There, at one mean-value k-point, away from Γ, VASP relaxed 13 defect structures with PBEsol, and then, with r²SCAN, the best at each charge that the defect held. A relaxation stops, often at its first step in the second functional, once it is predicted to gain under 4 meV more in the first or 8 meV in the second, and that gain is counted. One that runs out of steps may have up to 50 meV left. The size correction (after Kumagai and Oba) uses a static permittivity of 6.0 to 8.8 by axis.", "Only the nearest neighbours are listed, so longer bonds may be left out.", "The remaining notes are on the crystal's structure and ground state.", "The gap in r²SCAN is typically 20 to 30% too narrow, by our tests."], "caution": "Some of these results are doubtful; see the notes after them.", "values": {"stable_charges": null, "transition_levels": null, "formation_energy_with_fermi_level_at_valence_band_top_eV": null, "formation_energy_with_fermi_level_in_mid_gap_eV": null}, "structure": {"cell": {"a": 8.511, "c": 11.563}, "sites": [["K", "2a", 0, 0, 0], ["K", "8g", 0.1843, 0.6843, 0.25], ["Na", "2b", 0, 0, 0.5], ["S", "8h", 0.1039, 0.4288, 0], ["Cl", "4e", 0, 0, 0.2644], ["O", "8h", 0.2299, 0.5451, 0], ["O", "16i", 0.0926, 0.3355, 0.1058]], "relaxed_in": "r²SCAN", "starting_structure": "a calculated one from the Materials Project"}, "ground_state": {"method": "r²SCAN", "program": "our DFT code", "energy_above_hull_meV_per_atom": 18, "magnetic_order": "none"}, "notes_on_the_results": {"notes": ["The band edges are HSE06's, by our DFT code, 7.1 eV apart. Aligned by the mean electrostatic potential, HSE06's valence-band top lies 0.60 eV below r²SCAN's, and its conduction-band bottom 0.32 eV above r²SCAN's, whose gap is 6.20 eV with the supercell's settings. Unless it is said below, a deep level stays put while those edges move, so its depth changes by that edge's shift.", "The defect's levels aren't settled, since at a charge of +4 and −2 the whole cell rearranged. Started from the same rearrangement, the perfect supercell falls by 0.18 eV in PBEsol, so at the search's rough settings the crystal itself isn't stable.", "The study goes on without counting those runs of the defect, so none of the numbers below is settled. That leaves no calculated state at a charge of +4 and −2, though one there may be stable. It may lie far lower, so any formation energy below may be far too high, and any charge beyond those that were calculated is a guess. As the Fermi level rises through the gap, the defect's charge goes from +2 to +1, then 0, then −1. (+2/+1) lies 0.89 eV above the valence-band top and 6.23 eV below the conduction-band bottom. (+1/0) lies 1.37 eV above the valence-band top and 5.75 eV below the conduction-band bottom. (0/−1) lies 5.11 eV above the valence-band top and 2.01 eV below the conduction-band bottom.", "At a charge of +2, one S atom nearby moves 1.1 Å away from the site, and then has 3 O at 1.43 Å, while one other S atom moves 0.6 Å. At a charge of +1, with one unpaired electron and 96% of the atoms' spin on five O and two S, its nearest S (at first 1.46 Å away) moves by under 0.05 Å on average. At a charge of 0, its nearest S (at first 1.46 Å away) moves about 0.1 Å inwards. At a charge of −1, with one unpaired electron and 48% of the atoms' spin on one S, its nearest S (at first 1.46 Å away) moves about 0.2 Å inwards.", "Formation energy, not settled: 0.78 eV with the Fermi level in mid-gap (−1.48 eV at the valence-band top and −1.23 eV at the conduction-band bottom), with a chemical potential, counted from the element at 0 K, of −1.84 eV for O, in equilibrium with elemental S, solid KCl from the Materials Project, solid K₂S₂O₇ from the Materials Project, solid K₃Na(SO₄)₂ from the Materials Project and solid KNaS₂O₇ from the Materials Project. By these energies the crystal can't form from Cl₂ and O₂ at 1000 K and 1 bar (−1.20 eV for Cl and −1.10 eV for O), so, of the growths that its competing phases allow, the one that needs the least of those gases is taken, whether or not it is the best. Where the energy is below zero, the defect would form until it had moved the Fermi level. These energies put the crystal 18 meV per atom above its competing phases of other formulas, which is within the functional's error, so it is taken as level with them, which narrows the chemical potentials' range or fixes them.", "At a charge of −1 the defect can capture a hole from the valence-band top, which frees 5.11 eV. Its luminescence isn't settled, since its levels aren't, so these numbers are only for information. The atoms then move, by 5.7 amu^½ Å in mass-weighted distance, and give 2.07 eV to phonons, so the emission peaks at 3.04 eV. Of that relaxation, 0.51 eV is the correction for the cell's size, mostly for the ions' polarisation beyond it. The motion and its forces are only those within the cell. By the forces that set off that motion, the phonons' mean energy is 55 meV, and so the Huang–Rhys factor is 37. That makes the band 0.80 eV wide at half its height in the cold, and 0.90 eV at 300 K. The two states' parabolas cross 1.1 eV up, which is the classical barrier to capture without light. Any error in HSE06's gap passes into these energies.", "At a charge of +4 and −2 at least one starting structure didn't settle, or rearranged the whole cell, and is left out. It didn't settle on every site, so a lower one may have been missed.", "These further numbers aren't settled. A state at a charge of −2 isn't counted, since the whole cell rearranged. If it is counted, then by r²SCAN's own states, at +2, +1, 0, −1 and −2, (0/−2) lies 2.64 eV below the conduction-band bottom. A rearranged cell's energy may include the 0.18 eV that the perfect supercell gains too."]}, "run_times": {"this_property": ["Our DFT code, r²SCAN single point (48 atoms, 18 k-points): 25 s on 4 vCPUs (Intel Xeon).", "Our DFT code, HSE06 single point with band energies (48 atoms, 8 k-points, bands at 3 k-points): 2.5 min on 32 vCPUs (Intel Xeon).", "Our DFT code, r²SCAN single point with band energies (48 atoms, 32 k-points, bands at 4 k-points): 19 s on 16 vCPUs (Intel Xeon).", "Our DFT code, r²SCAN DFPT Γ-point phonons, permittivity and Born charges with their ground state (48 atoms, 18 k-points, further k-points of its own for the field's response): 5.8 min on 16 vCPUs (Intel Xeon).", "pydefect, finite-size charge corrections, 16 runs: 2 to 3 s each on 4 vCPUs, summing to 37 s.", "Its runs, timed or not, include those on the perfect crystal, and any on an element, but not those behind its hull of competing phases."]}}